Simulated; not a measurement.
{"formula": "Cu2ZnSnTe3Se", "space_group": "Cm", "property": "surface energy and work function", "of": {"face": "(1 1 0)", "terminations": ["half a plane of Te, with Zn at 0.64 Å beneath it as cut", "half a plane of Te, with Cu at 0.88 Å beneath it as cut"]}, "method": {"name": "r²SCAN+rVV10 on a slab", "program": "dft", "known_error": "In our r²SCAN tests, work functions were 0.2 eV too low on average and up to 0.7 (37 faces of 16 crystals), and five elements' mean surface energies within 21% of measurement; compounds' are untested."}, "notes": ["The surface stress is rough: in our test on one face of a metal, it went from 0.8 to 1.9 N/m with the mesh and the thickness.", "The cut leaves half of one plane on each side, and a face that ends in a whole plane can have very different values.", "The cut breaks 5.0 Cu–Te (2.55 to 2.57 Å), 3.8 Zn–Te (2.64 to 2.66 Å) and 1.3 Sn–Te (2.80 Å) bonds per nm², for the two new faces together.", "The slab's two sides differ, so its energy and stress are their means, and any pair of numbers is in the order of the terminations.", "The slab is bare and stoichiometric. A learned potential (PET-OMat) chose its cut and starting positions, from which r²SCAN+rVV10 relaxed it, with its middle held. A reconstruction may have been missed, and no other thickness was tried.", "The values leave out spin–orbit coupling.", "The remaining notes are on the crystal's structure and ground state.", "r²SCAN+rVV10 puts Cu's and Ag's filled d levels too high, so such a compound's gap is typically 0.6 to 1.1 eV too narrow, and can close."], "caution": "Some of these results are doubtful; see the notes after them.", "values": {"mean_surface_energy_J_per_m2": 0.63, "work_function_eV": [5.08, 5.17], "mean_tensile_surface_stress_averaged_over_directions_N_per_m": 0.5, "outer_atoms_move_out_from_slab_middle_A": [{"Te": 0.2}, {"Te": -0.16}]}, "structure": {"cell": {"a": 8.444, "b": 8.486, "c": 7.312, "beta": 125.16}, "sites": [["Cu", "4b", 0, 0.2371, 0], ["Zn", "2a", 0.48, 0, 0.4782], ["Sn", "2a", 0.0043, 0, 0.483], ["Te", "2a", 0.5993, 0, 0.2122], ["Te", "4b", 0.1306, 0.2619, 0.7618], ["Se", "2a", 0.1218, 0, 0.2209]], "relaxed_in": "r²SCAN+rVV10", "starting_structure": "a calculated one from the Open Quantum Materials Database", "slab": {"atoms": 48, "thickness_A": 16.1, "surface_cell": {"a": 7.31, "b": 11.21, "gamma": 102.6}}}, "ground_state": {"method": "r²SCAN+rVV10", "program": "dft", "energy_above_hull_meV_per_atom": 42, "magnetic_order": "none"}, "notes_on_the_results": {"notes": ["Relaxing moves Zn atoms by up to 1.7 Å, so the values are of a face that has rearranged, and may no longer end as it was cut.", "Another cut of this face gives 0.56 J/m², as the mean of its two sides.", "Another cut of this face gives 0.67 J/m², as the mean of its two sides."]}, "run_times": {"this_property": ["The learned potential PET-OMat, first guess at the structure, which DFT may not use (8 atoms): 9 s on 4 vCPUs (Intel Xeon).", "The learned potential PET-OMat, screening and relaxations of candidate slabs, 3 runs (at most 112 atoms): from 46 s (1 face) to 3.2 min (14 faces) on 16 vCPUs, summing to 5.2 min.", "r²SCAN+rVV10 relaxation in a fixed cell, 6 runs (cell with vacuum): from 46 s (24 atoms, 25 k-points, 5 steps) to 5.1 min (48 atoms, 20 k-points, 10 steps) on 16 vCPUs (AMD EPYC), summing to 18 min.", "r²SCAN+rVV10 single point, 8 runs: from 54 s (8 atoms, 1,040 k-points) to 3.0 min (48 atoms, 32 k-points, cell with vacuum) on 16 vCPUs (AMD EPYC), summing to 17 min.", "r²SCAN+rVV10 single point, 2 runs: 1.9 min (8 atoms, 1,100 k-points) and 7.6 min (24 atoms, 64 k-points, cell with vacuum) on 4 vCPUs (Intel Xeon 6975P-C).", "r²SCAN+rVV10 single point with band energies, 2 runs (cell with vacuum): 2.4 min (24 atoms, 100 k-points, bands at 38 k-points) and 3.9 min (48 atoms, 40 k-points, bands at 17 k-points) on 16 vCPUs (AMD EPYC).", "r²SCAN+rVV10 single point (8 atoms, 1,024 k-points): 2.9 min on 4 vCPUs (Intel Xeon 6975P-C).", "Together these used 13 vCPU-hours.", "These runs were for 6 cuts of its faces together."]}}